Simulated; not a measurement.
{"formula": "Ga8As7P", "space_group": "F-43m", "property": "point defect", "of": {"defect": "C on As's site", "site": ["As", "4a", 0, 0, 0]}, "method": {"name": "HSE06 supercell at one k-point, with the atoms held where r²SCAN left them after a search in PBEsol, and corrected for its size", "program": "VASP 6.6.1, with our DFT code for the band gap and the permittivities, and pydefect 0.10.1 for the correction", "known_error": "Only two deep acceptors' levels were checked, which were 0.06 and 0.13 eV deeper than measured."}, "notes": ["Only the nearest neighbours are listed, so longer bonds may be left out.", "A shallow level's depth isn't the hybrid's own, since the model takes its mass and permittivity from the study in r²SCAN.", "The remaining notes are on the crystal's structure and ground state.", "The gap in r²SCAN is typically 20 to 30% too narrow, by our tests."], "caution": "Some of these results are doubtful; see the notes after them.", "values": {"host_band_gap_eV": 1.49, "stable_charges": [0, -1], "transition_levels": [{"charges": "0/-1", "above_valence_band_eV": 0.03, "below_conduction_band_eV": 1.46, "kind": "shallow acceptor"}]}, "structure": {"cell": {"a": 11.278}, "sites": [["Ga", "16e", 0.1251, 0.1251, 0.1251], ["Ga", "16e", 0.6227, 0.6227, 0.6227], ["As", "4a", 0, 0, 0], ["As", "24g", -0.0001, 0.25, 0.25], ["P", "4b", 0.5, 0.5, 0.5]], "relaxed_in": "r²SCAN", "starting_structure": "an ordered model of a disordered alloy, made by putting other elements into a structure from the Materials Project or the Crystallography Open Database and relaxing it with the learned potential PET-OMat"}, "ground_state": {"method": "r²SCAN", "program": "our DFT code", "energy_above_hull_meV_per_atom": 3, "magnetic_order": "none"}, "notes_on_the_results": {"notes": ["Charges from +1 to −1 were calculated, in a supercell of 64 atoms whose images lie 11.3 Å apart. There, at one mean-value k-point, away from Γ, VASP relaxed six defect structures with PBEsol, and then, with r²SCAN, the best at each charge that the defect held. A relaxation stops, often at its first step in the second functional, once it is predicted to gain under 4 meV more in the first or 8 meV in the second, and that gain is counted. One that runs out of steps may have up to 50 meV left. The size correction (after Kumagai and Oba) uses a static permittivity of 13.2. Of two sites it is on the one that is lowest at a charge of −1, by 0.05 eV in PBEsol. Its other charges were started only there, and on another site its levels may differ.", "VASP then ran HSE06 on two of the defect's structures and on the perfect cell, with the atoms held. Those are the states that were stable in r²SCAN or might become so, and the hybrid hasn't tested any other charge. The valence-band top is the perfect cell's highest level, moved by r²SCAN's step from its k-point to the true top, and the gap of 1.5 eV is HSE06's by our DFT code.", "As the Fermi level rises through the gap, the defect's charge goes from 0 to −1. (0/−1) is shallow: no deeper state of its hole was found, and a hydrogen-like model with a calculated band mass of 0.43 free-electron masses binds it by roughly 0.034 eV. No positive state was found to be stable in the gap.", "Counting from the valence-band top, the study from r²SCAN's energies, in the same gap, has (0/−1) shallow, about 0.034 eV from the valence-band top by a hydrogen-like model.", "At a charge of −1, it has 4 Ga at 2.04 Å, where As had 4 Ga at 2.44 Å.", "In HSE06 some of the charge is in a band at a charge of 0, so that state is left out.", "These further numbers aren't settled. A state at a charge of 0 isn't counted, since some of the charge is in a band. If it is counted, then by HSE06's own states, at 0 and −1, (0/−1) lies 0.06 eV above the valence-band top. The energy of so spread a hole depends on the cell. At its one k-point, the perfect crystal's highest filled level lies 0.21 eV below the valence-band top, and the hole gains up to 0.09 eV by exchange with itself."]}, "run_times": {"this_property": ["Our DFT code, r²SCAN single point (16 atoms, 3×3×3 k-mesh): 8 s on 4 vCPUs (AMD EPYC).", "Our DFT code, HSE06 single point (16 atoms, 4×4×4 k-mesh): 50 s on 16 vCPUs (AMD EPYC).", "Our DFT code, r²SCAN single point with band energies (16 atoms, 4×4×4 k-mesh, bands at 4 k-points): 12 s on 4 vCPUs (AMD EPYC).", "Our DFT code, r²SCAN DFPT Γ-point phonons, permittivity and Born charges with their ground state (16 atoms, 4×4×4 k-mesh, 7×7×7 k-mesh for the density and further k-points of its own for the field's response): 97 s on 16 vCPUs (AMD EPYC).", "pydefect, finite-size charge corrections, 6 runs: 2 to 3 s each on 4 vCPUs, summing to 15 s.", "Its runs, timed or not, include those on the perfect crystal, and the semilocal search for the defect's structures."]}}